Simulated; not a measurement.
{"formula": "Fe14ZnSi", "space_group": "P4/mmm", "property": "electric field gradients and quadrupole couplings", "method": {"name": "r²SCAN", "program": "dft", "known_error": "In our tests on 74 crystals, none a known magnet or with a U, 83 quadrupole couplings lay typically 10% from the measured ones, but small ones can be far off, and in four salts with nearly degenerate d orbitals Fe's Mössbauer splittings were mostly 1.6 to 3 times too large."}, "notes": ["The gradients are for atoms at rest. Vzz is the tensor's principal value of largest size. A coupling is the size of eQVzz/h, for the isotope's tabulated quadrupole moment Q (Stone, IAEA, INDC(NDS)-0833, 2021). A site's number counts its element's sites in the structure's order.", "The gradients are those of the magnetic state, whose order, uneven filling of the orbitals or slight distortion can give a site a gradient or an asymmetry that the structure's symmetry forbids. Where it makes a site's atoms differ, the largest is given. An NQR line leaves out the hyperfine field of that order, which would split it.", "The remaining notes are on the crystal's structure and ground state.", "r²SCAN puts the magnetic metals Cr, Fe and Co too low in energy beside many of their compounds, so one that has been made can seem unstable, most of all where that element is among its competing phases.", "r²SCAN can give a metal moments that are too large, or that the real one lacks, and can choose the wrong order."], "caution": "Some of these results are doubtful; see the notes after them.", "values": {"sites": {"Fe1": {"Vzz_1e21_V_per_m2": 3.24, "asymmetry": 0.0}, "Fe2": {"Vzz_1e21_V_per_m2": 4.97, "asymmetry": 0.0}, "Fe3": {"Vzz_1e21_V_per_m2": -3.18, "asymmetry": 0.83}, "Fe4": {"Vzz_1e21_V_per_m2": -1.13, "asymmetry": 0.06}, "Fe5": {"Vzz_1e21_V_per_m2": 2.9, "asymmetry": 0.89}, "Zn": {"Vzz_1e21_V_per_m2": 0.46, "asymmetry": 0.0, "Vzz_axis": "along c", "isotope": "67Zn", "quadrupole_coupling_size_MHz": 1.36, "highest_NQR_line_MHz": 0.409}, "Si": {"Vzz_1e21_V_per_m2": 0.35, "asymmetry": 0.0}}}, "structure": {"cell": {"a": 5.744, "c": 5.676}, "sites": [["Fe", "1a", 0, 0, 0], ["Fe", "1c", 0.5, 0.5, 0], ["Fe", "2e", 0, 0.5, 0.5], ["Fe", "2f", 0, 0.5, 0], ["Fe", "8r", 0.2515, 0.2515, 0.2467], ["Zn", "1b", 0, 0, 0.5], ["Si", "1d", 0.5, 0.5, 0.5]], "relaxed_in": "r²SCAN", "starting_structure": "a calculated one from the Alexandria database"}, "ground_state": {"method": "r²SCAN", "program": "dft", "energy_above_hull_meV_per_atom": 16, "magnetic_order": "ferromagnetic"}, "notes_on_the_results": {"notes": ["At Zn, a coarser mesh of k-points changes the gradient by 8%.", "At Fe1, Fe2, Fe3, Fe4, Fe5 and Si, a coarser mesh of k-points may change the gradient by up to a quarter, or by 0.04 × 10²¹ V/m² where it is small.", "Where the asymmetry is near 1, Vzz's sign and axis say little."]}, "run_times": {"this_property": ["r²SCAN single point with electric field gradients, 2 runs (16 atoms, spin-polarised): 54 s (432 k-points) and 92 s (1,008 k-points) on 16 vCPUs (AMD EPYC)."]}}